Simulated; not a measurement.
{"title": "The residual resistivity of Rh (fcc) with N between the sites, 2.9 for each 100 of all its sites", "composition, at.%": {"Rh": 97.2, "N": 2.8}, "the perfect crystal": "Rh (fcc), Fm-3m (225)", "series": ["The residual resistivity of Rh (fcc) with N between the sites", "The residual resistivity of Rh (fcc) with defects, about 3 for each 100 of all the crystal's sites", "The residual resistivity of conductors with N between the sites, about 3 for each 100 of all the crystal's sites"], "method": "The Kubo–Greenwood formula, summed by our own script on the levels and velocities of plane-wave PAW DFT in VASP 6.6.1, in r²SCAN, PBEsol and LDA, all on structures that PBEsol relaxed at 520 eV on 2×2×2 k-points. Each method has one self-consistent run on each cell, on 8 other inequivalent k-points, at 400 eV, with a Gaussian smearing of 0.1 eV and the PBE PAW datasets N and Rh. The runs have no spin, and no moments were tried. A periodic cell conducts perfectly by itself, so each one's conductivity, as a mean over directions, was summed with an added scattering rate η of 0.1 to 0.5 eV (a Lorentzian's half width), and fitted to 1/(ρ + aη) + cη. The result is the cells' mean ρ, and the extrapolation is our own. The atoms are at rest, so it leaves out phonons, as well as grain boundaries, surfaces, spin–orbit coupling and localisation beyond the cell.", "structures found by": "Three supercells of different shapes each had 208 Rh sites. In each, 6 N atoms were put at random, but at least 2.45 Å apart, on images of one place. That place is the lowest that the learned potential PET-MAD found for a lone one, by relaxing it from 3 holes and points between neighbours. Each cell was shaken and relaxed on PET-MAD, and PBEsol then relaxed its atoms and its cell. The disorder is frozen in, and wasn't annealed. We didn't calculate whether the crystal would hold so much, or would hold it in this form, so a real film may instead have other defects, clusters or a second phase.", "our tests": "We compared about 680 of our results with about 3 defects for each 100 sites, in PBEsol, with the dilute limit by another method and program, which they needn't match exactly. In hosts with ample carriers, about 530 defects with no spin gave a median of 0.99 times that limit, with four fifths between 0.78 and 1.22 times, and all between 0.3 and 2.5. Another 70 weak scatterers, whose limit is under 5 µΩ·cm, gave 0.8 to 2.3 times, and 34 that were run with spin 0.2 to 1.9. In semimetals and other hosts with few carriers, 46 gave 0.1 to 3.3 times. That leaves out the cases that we call unresolved and ten whose guests lay in another place, and no larger amount was compared. The functionals share these errors, so their spread is no bound on them.", "lab check": "This method narrowly passed its lab check on crystals. r²SCAN (or PBEsol, for three with moments) was off by a factor of 1.32 on average, where our limit for passing is 1.35, against the measured residual resistivities of 21 crystals with 2 to 26% of vacancies or solutes. It gave 0.6 to 1.3 times the measured value, but 3.5 times for one nitride whose perfect crystal is unstable. It put in the right order all ten pairs that differ only in amount, and whose measured values differ by over 20%. None had interstitials or exchanged atoms, and none was of NiAl, TiN, Ru, Mo, Rh or Ir.", "results": {"r²SCAN": {"the residual resistivity, in µΩ·cm": 6.9, "the same from each cell alone, µΩ·cm": [6.7, 6.4, 7.5], "the same from η of 0.2 to 0.6 eV, µΩ·cm": 7.5, "the same for the perfect crystal, which should give zero, µΩ·cm": 0.3, "states at the Fermi level, per eV and atom": 1.2, "the perfect crystal's states there": 1.1}, "PBEsol": {"the residual resistivity, in µΩ·cm": 7.0, "the same from each cell alone, µΩ·cm": [6.8, 6.7, 7.6], "the same from η of 0.2 to 0.6 eV, µΩ·cm": 7.7, "the same for the perfect crystal, which should give zero, µΩ·cm": 0.3, "states at the Fermi level, per eV and atom": 1.3, "the perfect crystal's states there": 1.2}, "LDA": {"the residual resistivity, in µΩ·cm": 7.0, "the same from each cell alone, µΩ·cm": [6.8, 6.7, 7.6], "the same from η of 0.2 to 0.6 eV, µΩ·cm": 7.7, "the same for the perfect crystal, which should give zero, µΩ·cm": 0.3, "states at the Fermi level, per eV and atom": 1.3, "the perfect crystal's states there": 1.2}}, "the methods' range, as % of their mean": 1, "the resistivity over the number of defects for each 100 of all the sites, µΩ·cm": {"r²SCAN": 2.4, "PBEsol": 2.4, "LDA": 2.4}, "each element's rough share of the states at the Fermi level within the atoms' spheres, in r²SCAN, %": {"Rh": 100, "N": 0}, "the relaxed cells, in PBEsol": {"density, g/cm³": 12.5, "the perfect crystal's density, g/cm³": 12.7, "swelling over the perfect crystal with as many sites, % by volume (unsure by 0.5 points or more)": 1.8, "a guest's mean number of host atoms within 1.25 times its distance from the second nearest": {"Rh": 6.0}, "the largest principal strain of any cell against the perfect crystal, at equal volumes, % (unsure by up to 2 points)": 0.1, "rms move of the atoms from their sites, Å": 0.05, "shortest and typical distance from an atom of the first element to the nearest of the second, Å": {"N–N": [2.88, 4.56], "N–Rh": [1.95, 1.98], "Rh–Rh": [2.57, 2.63]}}, "the first cell": {"vectors, Å": [[3.797, -9.487, 9.49], [3.795, -7.603, -11.4], [13.291, 5.698, 0.006]], "atoms, Å": [["N", 13.28, 0.01, -3.79], ["N", 17.09, -3.81, -3.81], ["N", 7.6, -11.39, -5.7], ["N", 11.39, -3.8, -9.5], ["N", 5.69, -7.6, 7.59], ["N", 5.7, -9.49, 1.89], ["Rh", 17.08, -3.81, -9.5], ["Rh", 17.08, -5.72, -7.62], ["Rh", 17.07, -7.63, -5.71], ["Rh", 15.18, -11.38, -3.81], ["Rh", 17.07, -9.5, -3.81], ["Rh", 18.95, -7.63, -3.77], ["Rh", 15.18, -13.29, -2.0], ["Rh", 17.1, -11.37, -1.93], ["Rh", 18.98, -9.51, -1.88], ["Rh", 11.39, -5.8, -9.5], ["Rh", 13.38, -3.81, -9.5], ["Rh", 15.19, -1.9, -9.49], ["Rh", 9.53, -9.47, -7.63], ["Rh", 11.4, -7.6, -7.59], ["Rh", 13.31, -5.74, -7.57], ["Rh", 15.18, -3.81, -7.6], ["Rh", 9.6, -11.38, -5.72], ["Rh", 11.4, -9.48, -5.7], ["Rh", 13.29, -7.61, -5.7], ["Rh", 15.16, -5.74, -5.73], ["Rh", 17.09, -3.8, -5.81], ["Rh", 9.53, -13.21, -3.77], ["Rh", 11.41, -11.38, -3.8], ["Rh", 13.29, -9.49, -3.81], ["Rh", 15.17, -7.61, -3.8], ["Rh", 17.07, -5.81, -3.79], ["Rh", 9.49, -15.19, -1.81], ["Rh", 11.42, -13.26, -1.88], ["Rh", 13.26, -11.35, -1.93], ["Rh", 15.18, -9.49, -1.91], ["Rh", 17.07, -7.62, -1.89], ["Rh", 15.18, -11.29, 0.0], ["Rh", 17.09, -9.5, -0.01], ["Rh", 18.98, -7.61, 0.0], ["Rh", 5.69, -7.6, -9.5], ["Rh", 7.6, -5.71, -9.49], ["Rh", 9.4, -3.8, -9.49], ["Rh", 5.68, -9.47, -7.64], ["Rh", 7.6, -7.6, -7.61], ["Rh", 9.46, -5.73, -7.57], ["Rh", 11.38, -3.81, -7.5], ["Rh", 13.31, -1.88, -7.58], ["Rh", 15.2, 0.0, -7.6], ["Rh", 5.61, -11.43, -5.74], ["Rh", 7.61, -9.39, -5.71], ["Rh", 9.51, -7.59, -5.69], ["Rh", 11.39, -5.71, -5.69], ["Rh", 13.29, -3.81, -5.7], ["Rh", 15.19, -1.9, -5.75], ["Rh", 7.6, -11.39, -3.7], ["Rh", 9.53, -9.46, -3.77], ["Rh", 11.4, -7.59, -3.8], ["Rh", 13.28, -5.72, -3.8], ["Rh", 15.1, -3.82, -3.8], ["Rh", 7.57, -13.29, -1.87], ["Rh", 9.51, -11.38, -1.89], ["Rh", 11.39, -9.48, -1.89], ["Rh", 13.28, -7.6, -1.9], ["Rh", 15.15, -5.74, -1.88], ["Rh", 17.08, -3.8, -1.81], ["Rh", 7.58, -15.19, 0.0], ["Rh", 9.5, -13.29, 0.01], ["Rh", 11.39, -11.37, 0.01], ["Rh", 13.28, -9.48, 0.0], ["Rh", 15.17, -7.61, 0.0], ["Rh", 17.05, -5.74, -0.02], ["Rh", 13.25, -11.36, 1.92], ["Rh", 15.17, -9.48, 1.9], ["Rh", 17.07, -7.58, 1.89], ["Rh", 3.8, -7.58, -7.61], ["Rh", 5.7, -5.69, -7.6], ["Rh", 7.59, -3.8, -7.58], ["Rh", 5.72, -7.56, -5.74], ["Rh", 7.6, -5.69, -5.69], ["Rh", 9.47, -3.81, -5.69], ["Rh", 11.35, -1.92, -5.71], ["Rh", 13.28, 0.01, -5.78], ["Rh", 5.78, -9.46, -3.77], ["Rh", 7.61, -7.57, -3.79], ["Rh", 9.5, -5.7, -3.79], ["Rh", 11.38, -3.81, -3.8], ["Rh", 13.27, -1.99, -3.79], ["Rh", 15.28, 0.02, -3.79], ["Rh", 5.71, -11.43, -1.87], ["Rh", 7.62, -9.47, -1.89], ["Rh", 9.51, -7.58, -1.9], ["Rh", 11.39, -5.7, -1.9], ["Rh", 13.28, -3.81, -1.88], ["Rh", 15.18, -1.9, -1.84], ["Rh", 7.64, -11.41, -0.02], ["Rh", 9.51, -9.48, -0.01], ["Rh", 11.4, -7.59, 0.0], ["Rh", 13.27, -5.7, 0.0], ["Rh", 15.17, -3.81, 0.0], ["Rh", 7.61, -13.29, 1.89], ["Rh", 9.5, -11.4, 1.9], ["Rh", 11.39, -9.48, 1.9], ["Rh", 13.27, -7.59, 1.89], ["Rh", 15.17, -5.7, 1.89], ["Rh", 16.99, -3.8, 1.89], ["Rh", 13.28, -9.48, 3.79], ["Rh", 15.14, -7.56, 3.77], ["Rh", 17.05, -5.72, 3.81], ["Rh", 3.81, -5.69, -5.72], ["Rh", 5.71, -3.8, -5.7], ["Rh", 7.59, -1.9, -5.69], ["Rh", 3.81, -7.5, -3.8], ["Rh", 5.71, -5.68, -3.8], ["Rh", 7.6, -3.8, -3.8], ["Rh", 9.48, -1.91, -3.79], ["Rh", 11.28, 0.0, -3.79], ["Rh", 13.28, 1.99, -3.78], ["Rh", 5.73, -7.54, -1.87], ["Rh", 7.61, -5.67, -1.91], ["Rh", 9.49, -3.8, -1.9], ["Rh", 11.36, -1.93, -1.87], ["Rh", 13.28, 0.01, -1.79], ["Rh", 5.71, -9.49, -0.09], ["Rh", 7.64, -7.55, -0.02], ["Rh", 9.5, -5.68, 0.0], ["Rh", 11.38, -3.81, 0.0], ["Rh", 13.27, -1.91, 0.01], ["Rh", 15.19, 0.01, 0.01], ["Rh", 5.7, -11.48, 1.88], ["Rh", 7.7, -9.49, 1.89], ["Rh", 9.51, -7.57, 1.89], ["Rh", 11.39, -5.69, 1.9], ["Rh", 13.28, -3.8, 1.9], ["Rh", 15.17, -1.9, 1.9], ["Rh", 7.64, -11.42, 3.81], ["Rh", 9.51, -9.49, 3.8], ["Rh", 11.4, -7.58, 3.8], ["Rh", 13.27, -5.69, 3.8], ["Rh", 15.16, -3.8, 3.8], ["Rh", 13.28, -7.58, 5.69], ["Rh", 15.16, -5.69, 5.7], ["Rh", 17.04, -3.83, 5.67], ["Rh", 5.73, -13.26, 3.77], ["Rh", 3.82, -3.79, -3.79], ["Rh", 5.72, -1.91, -3.8], ["Rh", 7.6, 0.0, -3.8], ["Rh", 3.8, -5.68, -1.89], ["Rh", 5.71, -3.79, -1.9], ["Rh", 7.6, -1.91, -1.9], ["Rh", 9.48, -0.01, -1.89], ["Rh", 11.36, 1.93, -1.87], ["Rh", 13.28, 3.8, -1.88], ["Rh", 3.77, -7.55, -0.02], ["Rh", 5.71, -5.67, -0.01], ["Rh", 7.6, -3.79, 0.0], ["Rh", 9.49, -1.91, 0.0], ["Rh", 11.38, -0.01, 0.01], ["Rh", 13.29, 1.91, 0.01], ["Rh", 5.7, -7.49, 1.89], ["Rh", 7.62, -5.67, 1.89], ["Rh", 9.5, -3.79, 1.9], ["Rh", 11.39, -1.9, 1.9], ["Rh", 13.28, 0.0, 1.89], ["Rh", 5.7, -9.5, 3.88], ["Rh", 7.65, -7.56, 3.81], ["Rh", 9.51, -5.68, 3.79], ["Rh", 11.39, -3.79, 3.79], ["Rh", 13.27, -1.91, 3.8], ["Rh", 15.14, -0.03, 3.76], ["Rh", 5.71, -11.4, 5.69], ["Rh", 7.64, -9.52, 5.67], ["Rh", 9.51, -7.59, 5.68], ["Rh", 11.39, -5.69, 5.69], ["Rh", 13.27, -3.8, 5.69], ["Rh", 15.16, -1.91, 5.69], ["Rh", 11.39, -7.6, 7.58], ["Rh", 13.28, -5.68, 7.59], ["Rh", 15.18, -3.81, 7.59], ["Rh", 1.93, -3.76, -1.86], ["Rh", 3.82, -1.9, -1.9], ["Rh", 5.71, -0.02, -1.91], ["Rh", 3.81, -3.79, 0.0], ["Rh", 5.71, -1.9, -0.01], ["Rh", 7.6, -0.01, -0.01], ["Rh", 9.51, 1.87, -0.03], ["Rh", 11.39, 3.8, 0.0], ["Rh", 3.78, -5.7, 1.89], ["Rh", 5.71, -3.79, 1.89], ["Rh", 7.6, -1.89, 1.89], ["Rh", 9.5, -0.01, 1.9], ["Rh", 11.39, 1.89, 1.9], ["Rh", 3.75, -7.58, 3.8], ["Rh", 5.73, -5.7, 3.77], ["Rh", 7.61, -3.78, 3.78], ["Rh", 9.5, -1.9, 3.79], ["Rh", 11.39, -0.01, 3.79], ["Rh", 5.71, -7.59, 5.6], ["Rh", 7.64, -5.66, 5.66], ["Rh", 9.5, -3.78, 5.69], ["Rh", 11.38, -1.9, 5.69], ["Rh", 5.7, -9.59, 7.59], ["Rh", 7.69, -7.6, 7.58], ["Rh", 9.49, -5.68, 7.58], ["Rh", 1.9, -1.9, 0.02], ["Rh", 3.83, -0.04, 0.02], ["Rh", 5.68, 1.87, -0.02], ["Rh", 1.89, -3.8, 1.89], ["Rh", 3.8, -1.89, 1.89], ["Rh", 5.7, 0.0, 1.9], ["Rh", 3.8, -3.79, 3.69], ["Rh", 3.76, -5.77, 5.67], ["Rh", 3.69, -7.61, 7.6], ["Rh", 17.06, -1.94, -11.36]]}, "run_times": ["relaxations with the learned potential PET-MAD, and not DFT, 5 runs (59 to 214 atoms): 23 to 39 s each on 4 vCPUs (AMD EPYC).", "PBEsol relaxation, in VASP, 4 runs (208 to 214 atoms): 2,397 to 3,961 s each on 32 vCPUs (AMD EPYC, Intel Xeon).", "r²SCAN single point with optical matrix elements, in VASP, 6 runs (208 to 214 atoms): 2,450 to 6,757 s each on 32 vCPUs (AMD EPYC, Intel Xeon).", "PBEsol single point with optical matrix elements, in VASP, 6 runs (208 to 214 atoms): 1,592 to 8,433 s each on 32 vCPUs (AMD EPYC, Intel Xeon).", "LDA single point with optical matrix elements, in VASP, 6 runs (208 to 214 atoms): 1,404 to 4,451 s each on 32 vCPUs (AMD EPYC, Intel Xeon)."]}